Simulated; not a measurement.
{"material": "amorphous As₂₆S₇₄", "family": "infrared chalcogenide glasses", "design": {"base": "S", "second": "As", "second_percent": 26, "third": null, "third_percent": 0, "fourth": null, "fourth_percent": 0}, "nominal_atomic_percent": {"As": 26.0, "S": 74.0}, "method": "A learned potential (a NEP) cooled 6 melts of about 100 atoms (starting temperature 1200 K) at 0.7 K/ps, under 0.3 GPa, and another, PET-MAD, annealed them. r²SCAN+rVV10 then relaxed each glass's atoms and volume at 0 K. The melts were cooled under a load, which was chosen to bring six trial glasses near their measured densities. So fast a quench leaves more disorder than a real glass has, and the composition may really crystallise or unmix. VASP then calculated the cells in r²SCAN+rVV10 at one k-point, without spin. A cell counts as relaxed if no force is over 0.15 eV/Å. A learned potential proposes how the ions follow a strain or a field, and directions in which it slides are pinned. That can leave one cell's modulus a fifth too high. The moduli are Voigt's averages, an upper bound. Neighbours are counted within 0.4 Å of the sum of their covalent radii but not across four-membered rings, and their means are over the atoms. The mean bond length averages each kind of bond's median. The formation energy is from the elements' crystals and molecules, whose runs had their own cutoff and k-meshes, with no correction. The electrons' responses are plain r²SCAN's. The spectrum is of independent electrons on a finer mesh, with the empty bands raised by HSE06's shift. Tauc's line is fitted where α is 100,000 to 400,000 per cm. The index is at 1550 nm, from that spectrum alone. The index leaves out the defects' absorption, below the Tauc gap or under 0.25 eV in r²SCAN. A nearly gapless cell's index can be a fifth from the others'.", "check_against_measurements": {"summary": "Against measurements on chalcogenide films and glasses, this method's mean error, and its root-mean-square error in a change, were: density 3% low and 4% (32 cases, and 1 with no value); Young's modulus 14% low and 20% (32 cases); index 7% high and 11% (18 cases); dielectric constant κ 4% high and 24% (8 cases, and 2 with no value); Tauc gap 22% low and 29% (27 cases). Over amorphous materials of all sorts, they were 1% high and 2% for 50 bond lengths, and 1% high and 13% for 53 coordination numbers. Between like materials the Tauc gap did no better than predicting no change. There were too few cases to judge dielectric constant κ. No formation energy or thermal conductivity was compared.", "properties": {"density": {"bar": "met", "least_change_taken_as_resolved": "10%"}, "Young's modulus": {"bar": "missed, with an error in a change of 20%, against a bar of 13% and 44% for predicting no change", "least_change_taken_as_resolved": "22%"}, "refractive index": {"bar": "missed, with an error in a change of 11%, against a bar of 3.5% and 22% for predicting no change", "least_change_taken_as_resolved": "13%"}, "mean bond length": {"bar": "missed, with an error in a change of 2.7% among films, against a bar of 2% and 22% for predicting no change", "least_change_taken_as_resolved": "4%"}, "mean coordination number": {"bar": "missed, with an error in a change of 13% (15% among films), against a bar of 10% and 69% for predicting no change", "least_change_taken_as_resolved": "17%"}}, "failed": {"Tauc gap, between like materials": "an error in a change of 29%, against a bar of 9% and 24% for predicting no change"}}, "remarks": ["Tauc's line is fitted to the cells' mean r²SCAN spectrum of independent electrons, raised by that much, where α is 100,000 to 400,000 cm⁻¹."], "density_g_per_cm3": {"mean": 2.709, "standard_error": 0.02, "cells": 6}, "youngs_modulus_gpa": {"mean": 13.121, "standard_error": 1.273, "cells": 6}, "refractive_index": {"mean": 2.33, "standard_error": 0.018, "cells": 4}, "static_dielectric_constant": {"mean": 7.164, "standard_error": 0.272, "cells": 3}, "tauc_gap_ev": {"mean": 2.121, "standard_error": 0.045, "cells": 4}, "mean_coordination": {"mean": 2.26, "standard_error": 0.007, "cells": 6}, "mean_bond_length_angstrom": {"mean": 2.216, "standard_error": 0.002, "cells": 6}, "formation_energy_ev_per_atom": {"mean": -0.002, "standard_error": 0.002, "cells": 6}, "reuss_lower_bound_on_youngs_modulus_gpa": 9.634, "neighbours": {"As": {"As": {"number": 0.026, "median_distance_angstrom": 2.518}, "S": {"number": 3.006, "median_distance_angstrom": 2.288}}, "S": {"As": {"number": 1.056, "median_distance_angstrom": 2.288}, "S": {"number": 0.932, "median_distance_angstrom": 2.048}}}, "spectrum": {"note": "Near and below the gap it includes the defect states that so fast a quench leaves.", "photon_energy_ev": [1.1, 1.6, 2.1, 2.6, 3.1, 3.6, 4.1, 4.6, 5.1], "epsilon_2": [0.083, 0.299, 0.54, 1.148, 2.455, 4.195, 5.65, 6.258, 6.695]}, "notes_on_the_results": {"remarks": ["Cell 1 gave no ions' response. The learned potential, which proposes the ions' moves, kept sliding into other minima.", "HSE06's highest filled and lowest empty levels at Γ, which may be a defect's, lie 1.23, 0.87, 1.59, 1.12 eV apart in the cells. It puts the six levels on each side of the gap 0.63 eV further apart, on average, than r²SCAN does.", "The cells' own indices are 2.373, 2.345, 2.289, 2.311, and those cells' mean density is 2.686 g/cm³."]}, "run_times": ["melt and quench on a learned NEP in LAMMPS, and an anneal on PET-MAD-S 1.6, 6 runs (100 atoms): 1,163 to 1,465 s each on 4 vCPUs (AMD EPYC).", "r²SCAN+rVV10 relaxation in VASP, 6 runs (100 atoms): 311 to 2,102 s each on 16 vCPUs (AMD EPYC, Intel Xeon).", "r²SCAN response to a field in VASP, 4 runs (100 atoms): 1,249 to 3,400 s each on 16 vCPUs (AMD EPYC, Intel Xeon).", "r²SCAN+rVV10 force constants in VASP, with no result: 412 s on 16 vCPUs (AMD EPYC).", "r²SCAN+rVV10 elastic constants in VASP, 6 runs (100 atoms): 688 to 2,410 s each on 16 vCPUs (AMD EPYC, Intel Xeon).", "HSE06 levels in VASP, 4 runs (100 atoms): 73 to 203 s each on 16 vCPUs (AMD EPYC).", "r²SCAN optical spectrum in VASP, 4 runs (100 atoms): 312 to 615 s each on 16 vCPUs (AMD EPYC, Intel Xeon).", "r²SCAN+rVV10 force constants in VASP, 3 runs (100 atoms): 572 to 649 s each on 16 vCPUs (AMD EPYC, Intel Xeon)."]}